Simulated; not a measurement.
{"material": "amorphous SiO₂/largely crystalline HfO₂ with an oxide layer of 50% Ac and 50% Zr", "family": "dipole layers between amorphous silica and largely crystalline hafnia", "design": {"dopant": "Zr", "codopant": "Ac", "share": 50}, "added_cations_1e14_per_cm2": {"Ac": 3.63, "Zr": 3.63}, "method": "Learned potentials made this structure. NEP89 quenched the two films, and PET-MAD relaxed them, and then, with every mass set to 25 u, melted the middle of the stack at 5000 K, held it at 3200 K for 4.5 ps, cooled it to 1400 K in 9 ps and then to 100 K, and relaxed it. r²SCAN at 500 eV (PAW, Γ point, dipole correction) then relaxed it for up to 12 steps, towards 0.12 eV/Å. Atoms tagged 0 stayed where the potentials put them, and those tagged 2 moved as one body. The undoped stacks' and crystalline oxides' values were calculated beforehand in the DFT code, with the same PAW files. A threshold shift is the vacuum step of a blank, which is the same stack with a layer of HfO₂, less this stack's.", "check_against_measurements": "This method missed its check: for six elements, differences between mean shifts were 0.32 V off, where 0.25 was allowed and predicting no change gives 0.44. That supports a large change's direction, and not its size. The other quantities are unchecked. No measured shift was compared for Ac. No measured shift was compared for Zr.", "limits": "There is no silicon channel, gate metal or fixed charge, and the layer was put at the interface by hand. The potentials have no explicit long-range electrostatics. PET-MAD's energies favour large dipoles more than r²SCAN's do, so it probably exaggerates differences between layers. The slab's free faces can set its gap. The melt's height is fixed by an assumed volume for each oxide, which the added thickness mostly repeats.", "note": "This is one small glass. Its step scatters from glass to glass by 0.6 to 1.2 V, depending on the layer, so only the mean of many is a prediction. A state's shares are as the DFT code divides it among the atoms, and another division would give other shares.", "zero_of_the_shifts": "The blank only adds HfO₂ to HfO₂, which should shift nothing, yet its vacuum step lies 0.26 ± 0.05 V from that of the stack with no layer, for an unknown cause. So the zero of these shifts is unsure by about that much, and those from the blank were mostly more negative than the measured ones.", "threshold_shift_of_all_cells_V": {"mean": -0.488, "standard_error": 0.071, "cells": 126, "mean_from_the_stack_with_no_layer": -0.225}, "r2SCAN": {"vacuum_step_hafnia_less_silica_eV": 0.077, "slab_gap_eV": 3.748, "highest_filled_state_shares": {"O": 0.93, "Si": 0.0, "Hf": 0.06, "Ac": 0.01, "Zr": 0.0}, "lowest_empty_state_shares": {"O": 0.58, "Si": 0.08, "Hf": 0.07, "Ac": 0.08, "Zr": 0.18}, "threshold_shift_V": -1.372, "largest_force_left_eV_per_angstrom": 0.084, "dopants": {"Ac": {"effective_coordination_number": 6.13, "oxygen_bond_angstrom": 2.577, "share_of_its_oxygens_on_Si": 0.46, "share_of_its_oxygens_on_Hf": 0.58}, "Zr": {"effective_coordination_number": 5.78, "oxygen_bond_angstrom": 2.114, "share_of_its_oxygens_on_Si": 0.4, "share_of_its_oxygens_on_Hf": 0.6}}, "Si_O_Si_bridges": 39, "oxygens_on_one_Si": 18, "O_O_bonds": 0}, "structure_from_the_learned_potentials": {"cell_angstrom": [10.5, 10.5, 30.0], "elements": "O O Si O O O O Si O O O Si O O O Si O Si Si O O O O O O O Si O Si Si O O O Si O O Si O Si O Si O O O O Si O O Si O Si O O O O Si O O Si O O Si Si O O Si Si O Si Si O O O O Hf O O O O O O O O O Hf Hf O Hf Hf O O Hf O Hf O O O Hf O Hf Hf O O O O O O Hf Hf O O O Hf Hf O O Hf O Hf O O Hf O O O Hf O O O O Hf Hf O Hf O O O Hf O O O O Hf Hf O O Ac O Zr O O O O Zr O O Zr O O Ac Zr Ac O O Ac O", "tags": "1000100110000110010010110010011010101111100110011111001110000100111100112212111222122212111221121121212122212211121212112222122111122211211121211111111111111111111111", "positions_angstrom": [[6.535, 9.84, 9.74], [10.329, 9.98, 5.687], [3.38, 1.358, 6.39], [6.757, 5.049, 8.584], [0.892, 9.295, 10.089], [6.169, 8.656, 5.887], [4.841, 9.188, 8.069], [4.9, 8.886, 16.96], [6.124, 4.309, 11.316], [3.032, 5.545, 5.462], [8.821, 7.913, 5.763], [7.364, 7.682, 6.43], [7.902, 3.769, 6.615], [7.536, 7.665, 10.663], [2.682, 2.564, 10.437], [0.332, 0.782, 6.505], [10.494, 8.426, 7.795], [3.856, 2.236, 9.431], [10.331, 9.633, 8.884], [9.469, 2.91, 8.611], [9.101, 4.611, 10.699], [4.723, 3.605, 9.211], [4.752, 6.135, 10.094], [4.432, 0.763, 10.086], [10.488, 4.592, 6.907], [1.016, 7.548, 5.496], [10.14, 3.594, 9.915], [3.54, 8.05, 6.124], [9.413, 3.357, 7.05], [6.021, 3.669, 12.847], [1.346, 2.68, 13.582], [0.295, 0.471, 8.109], [10.488, 2.456, 11.016], [10.304, 8.426, 6.165], [5.472, 4.619, 14.065], [1.853, 0.997, 6.07], [1.02, 8.008, 11.11], [8.358, 6.348, 12.664], [3.905, 7.188, 10.969], [5.743, 5.68, 18.439], [10.257, 9.509, 13.34], [9.912, 2.078, 6.183], [6.963, 6.157, 6.126], [6.554, 8.318, 13.066], [0.847, 4.567, 9.377], [3.625, 4.202, 6.228], [1.872, 6.428, 7.627], [7.844, 2.314, 18.872], [7.595, 8.676, 9.41], [4.317, 8.739, 10.649], [5.661, 4.776, 9.818], [10.348, 0.602, 13.062], [3.558, 1.579, 7.997], [3.666, 2.724, 5.538], [3.092, 2.538, 15.436], [4.956, 9.803, 9.572], [3.995, 6.99, 12.604], [4.324, 0.111, 5.923], [2.386, 6.914, 6.144], [5.187, 4.408, 6.595], [7.48, 7.823, 8.03], [9.59, 5.685, 11.833], [4.714, 9.126, 6.468], [2.556, 3.998, 7.451], [2.312, 7.122, 10.724], [1.922, 5.654, 17.0], [7.85, 7.836, 12.257], [1.107, 8.827, 12.532], [6.7, 4.818, 6.972], [1.29, 4.928, 7.863], [0.01, 4.806, 12.822], [8.888, 9.629, 9.492], [6.449, 5.713, 24.474], [1.199, 8.467, 22.713], [4.506, 8.911, 19.977], [1.191, 5.739, 22.522], [8.976, 8.948, 12.527], [1.236, 4.666, 15.877], [9.101, 8.411, 17.58], [4.703, 8.468, 22.702], [4.702, 0.493, 22.517], [6.45, 0.462, 24.469], [3.932, 10.216, 13.627], [2.947, 5.714, 24.468], [9.952, 9.586, 23.011], [8.198, 1.75, 24.106], [4.612, 3.448, 18.853], [8.198, 6.998, 24.104], [1.085, 0.208, 20.39], [6.33, 9.044, 17.788], [4.958, 0.624, 19.24], [4.699, 1.751, 24.1], [4.698, 3.217, 22.711], [7.889, 1.061, 20.602], [5.954, 7.486, 20.108], [9.949, 8.151, 24.538], [6.572, 1.255, 14.436], [7.731, 8.44, 19.329], [6.447, 8.154, 24.525], [4.721, 5.692, 20.242], [4.699, 7.003, 24.095], [3.064, 4.269, 20.823], [6.447, 2.904, 24.535], [6.724, 9.746, 20.8], [1.195, 3.214, 22.71], [9.946, 5.709, 24.474], [8.205, 8.463, 22.713], [9.678, 1.201, 18.018], [9.944, 4.333, 23.004], [9.946, 2.902, 24.531], [6.293, 4.634, 20.913], [1.662, 5.174, 18.557], [4.461, 2.259, 20.42], [2.946, 4.335, 23.004], [8.178, 10.432, 18.904], [2.952, 8.153, 24.525], [5.19, 4.342, 17.141], [9.952, 0.461, 24.483], [1.254, 3.51, 19.74], [10.303, 4.483, 20.666], [2.946, 2.903, 24.531], [2.952, 9.586, 23.0], [8.205, 0.488, 22.526], [4.7, 5.738, 22.518], [10.099, 1.654, 20.113], [1.197, 1.75, 24.103], [2.954, 0.462, 24.467], [3.351, 7.19, 20.308], [9.589, 2.879, 15.006], [5.643, 2.339, 16.543], [7.568, 2.749, 15.411], [6.449, 4.335, 23.005], [8.196, 3.21, 22.711], [1.196, 7.0, 24.102], [2.38, 1.838, 20.147], [7.189, 4.308, 16.641], [8.196, 5.738, 22.522], [0.231, 8.904, 16.794], [8.145, 1.222, 16.613], [2.812, 9.673, 20.861], [1.194, 0.492, 22.522], [0.612, 10.109, 18.516], [6.456, 9.586, 23.0], [4.78, 8.438, 13.763], [4.718, 2.581, 12.91], [10.325, 6.943, 11.094], [8.006, 4.732, 19.321], [6.325, 2.053, 21.056], [6.406, 0.783, 17.749], [10.364, 8.96, 14.826], [7.606, 3.255, 13.229], [4.822, 7.926, 15.652], [0.355, 0.704, 16.32], [9.847, 2.829, 12.977], [3.819, 8.647, 18.107], [10.105, 9.414, 20.934], [1.023, 2.529, 15.804], [0.452, 2.837, 17.891], [4.87, 10.417, 16.37], [0.8, 7.019, 20.38], [4.707, 1.32, 14.792], [2.174, 0.962, 11.971], [8.908, 6.933, 19.775], [1.362, 7.199, 16.96], [3.018, 4.566, 13.944], [3.509, 5.397, 16.512]]}, "structure_after_r2SCAN": {"cell_angstrom": [10.5, 10.5, 30.0], "elements": "O O Si O O O O Si O O O Si O O O Si O Si Si O O O O O O O Si O Si Si O O O Si O O Si O Si O Si O O O O Si O O Si O Si O O O O Si O O Si O O Si Si O O Si Si O Si Si O O O O Hf O O O O O O O O O Hf Hf O Hf Hf O O Hf O Hf O O O Hf O Hf Hf O O O O O O Hf Hf O O O Hf Hf O O Hf O Hf O O Hf O O O Hf O O O O Hf Hf O Hf O O O Hf O O O O Hf Hf O O Ac O Zr O O O O Zr O O Zr O O Ac Zr Ac O O Ac O", "tags": "1000100110000110010010110010011010101111100110011111001110000100111100112212111222122212111221121121212122212211121212112222122111122211211121211111111111111111111111", "positions_angstrom": [[6.551, 9.79, 9.765], [10.329, 9.98, 5.687], [3.38, 1.358, 6.39], [6.757, 5.049, 8.584], [0.929, 9.274, 10.036], [6.169, 8.656, 5.887], [4.841, 9.188, 8.069], [5.229, 8.663, 16.791], [6.21, 4.327, 11.309], [3.032, 5.545, 5.462], [8.821, 7.913, 5.763], [7.364, 7.682, 6.43], [7.902, 3.769, 6.615], [7.618, 7.611, 10.641], [2.708, 2.526, 10.444], [0.332, 0.782, 6.505], [10.494, 8.426, 7.795], [3.872, 2.23, 9.434], [10.331, 9.633, 8.884], [9.469, 2.91, 8.611], [9.13, 4.624, 10.638], [4.723, 3.605, 9.211], [4.807, 6.133, 10.046], [4.495, 0.766, 10.051], [10.488, 4.592, 6.907], [1.016, 7.548, 5.496], [10.162, 3.581, 9.902], [3.54, 8.05, 6.124], [9.413, 3.357, 7.05], [6.263, 3.56, 12.803], [1.583, 2.61, 13.447], [0.295, 0.471, 8.109], [10.523, 2.407, 10.933], [10.304, 8.426, 6.165], [5.76, 4.396, 14.135], [1.853, 0.997, 6.07], [1.085, 7.959, 11.015], [8.496, 6.337, 12.658], [3.943, 7.17, 10.916], [6.102, 5.525, 18.129], [10.397, 9.437, 13.253], [9.912, 2.078, 6.183], [6.963, 6.157, 6.126], [6.667, 8.28, 13.015], [0.877, 4.549, 9.369], [3.625, 4.202, 6.228], [1.872, 6.428, 7.627], [8.218, 2.052, 18.633], [7.622, 8.648, 9.421], [4.313, 8.745, 10.639], [5.694, 4.756, 9.826], [10.557, 0.518, 12.99], [3.558, 1.579, 7.997], [3.666, 2.724, 5.538], [3.377, 2.357, 15.288], [4.982, 9.795, 9.571], [4.072, 6.927, 12.533], [4.324, 0.111, 5.923], [2.386, 6.914, 6.144], [5.187, 4.408, 6.595], [7.48, 7.823, 8.03], [9.678, 5.657, 11.776], [4.714, 9.126, 6.468], [2.556, 3.998, 7.451], [2.371, 7.084, 10.591], [2.262, 5.464, 16.817], [7.974, 7.809, 12.228], [1.242, 8.737, 12.44], [6.7, 4.818, 6.972], [1.29, 4.928, 7.863], [0.156, 4.779, 12.699], [8.888, 9.639, 9.477], [6.818, 5.46, 24.217], [1.568, 8.214, 22.457], [4.917, 8.678, 19.813], [1.56, 5.486, 22.266], [9.094, 8.94, 12.429], [1.525, 4.51, 15.701], [9.442, 8.19, 17.372], [5.072, 8.216, 22.445], [5.071, 0.24, 22.26], [6.819, 0.21, 24.213], [4.081, 10.125, 13.53], [3.316, 5.461, 24.211], [10.321, 9.334, 22.754], [8.567, 1.497, 23.85], [4.971, 3.328, 18.583], [8.567, 6.746, 23.847], [1.474, -0.02, 20.146], [6.674, 8.793, 17.577], [5.365, 0.476, 18.99], [5.068, 1.498, 23.844], [5.067, 2.964, 22.455], [8.231, 0.821, 20.368], [6.358, 7.226, 19.88], [10.318, 7.898, 24.282], [6.859, 1.122, 14.189], [8.116, 8.186, 19.12], [6.816, 7.901, 24.269], [5.103, 5.445, 19.945], [5.068, 6.75, 23.839], [3.444, 4.014, 20.579], [6.816, 2.651, 24.278], [7.052, 9.503, 20.566], [1.564, 2.961, 22.454], [10.315, 5.456, 24.217], [8.574, 8.21, 22.457], [10.017, 0.963, 17.815], [10.314, 4.08, 22.747], [10.315, 2.649, 24.275], [6.611, 4.338, 20.639], [2.046, 4.947, 18.357], [4.859, 2.13, 20.162], [3.315, 4.082, 22.747], [8.518, 10.185, 18.676], [3.322, 7.9, 24.268], [5.564, 4.191, 16.842], [10.322, 0.208, 24.226], [1.624, 3.272, 19.535], [10.664, 4.227, 20.436], [3.316, 2.65, 24.274], [3.321, 9.333, 22.743], [8.574, 0.235, 22.269], [5.069, 5.486, 22.262], [10.467, 1.397, 19.898], [1.566, 1.497, 23.846], [3.323, 0.209, 24.211], [3.772, 6.957, 20.085], [9.889, 2.736, 14.911], [5.983, 2.127, 16.349], [7.887, 2.524, 15.256], [6.818, 4.082, 22.749], [8.565, 2.957, 22.454], [1.565, 6.748, 23.846], [2.775, 1.598, 19.88], [7.585, 4.083, 16.474], [8.566, 5.485, 22.265], [0.561, 8.688, 16.606], [8.489, 0.963, 16.382], [3.172, 9.417, 20.614], [1.564, 0.239, 22.265], [0.973, 9.884, 18.279], [6.825, 9.333, 22.744], [4.9, 8.347, 13.704], [4.976, 2.48, 12.79], [10.381, 6.912, 10.988], [8.396, 4.491, 19.061], [6.693, 1.815, 20.851], [6.77, 0.516, 17.521], [10.522, 8.784, 14.686], [7.874, 3.188, 13.078], [5.032, 7.673, 15.516], [0.702, 0.509, 16.108], [10.095, 2.794, 12.902], [4.154, 8.52, 17.951], [10.471, 9.169, 20.675], [1.34, 2.356, 15.668], [0.759, 2.636, 17.702], [5.266, 10.158, 16.1], [1.212, 6.819, 20.146], [5.006, 1.194, 14.636], [2.353, 0.796, 11.946], [9.298, 6.695, 19.517], [1.724, 7.01, 16.774], [3.262, 4.459, 13.815], [3.818, 5.219, 16.284]]}, "run_times": ["melt and quench of 2 cells with the learned potential PET-MAD, 64 runs (166 atoms): 3,029 to 5,940 s each on 4 vCPUs (AMD EPYC, Intel Xeon).", "r²SCAN relaxation, 128 runs (166 atoms): 300 to 3,095 s each on 16 vCPUs (AMD EPYC, Intel Xeon).", "HSE06 single point, 4 runs (166 atoms): 790 to 1,558 s each on 16 vCPUs (AMD EPYC, Intel Xeon)."]}